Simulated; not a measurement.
{"formula": "AlPO4", "space_group": "I-4", "property": "phonon spectrum", "method": {"name": "harmonic phonons by finite displacements in r²SCAN", "program": "The DFT code for the forces and phonopy 4.13 for the interpolation, with our own scripts for the force constants and sums", "known_error": "In our tests of r²SCAN on insulators without moments, the highest optical frequency at Γ, without any longitudinal shift, was typically 1.3% from the measured one (91 crystals) and the entropy at 298 K 1.2% (62), with nine in ten within about 6 and 4%, but one soft polar mode was 30% too low."}, "notes": ["The force constants are from frozen waves at 10 distinct wavevectors, on a superlattice that is at least 14 Å across.", "The LO–TO splitting is from Born charges and ε∞ found by perturbation theory with r²SCAN.", "The optical frequencies at Γ are without the shift of the longitudinal modes.", "The sums over the modes are given whether or not the crystal survives to each temperature, and leave out anharmonicity and thermal expansion.", "An instability between the calculated wavevectors could be missed, as could a weak one to a uniform strain.", "The Debye temperature is that of a Debye spectrum with the same mean frequency, and can lie far from the usual one, which rests on the sound waves.", "The dispersion's lines are in the reciprocal axes of the conventional cell, and run from Γ up to the wave that doubles the primitive cell. A point with * is interpolated, which is least sure for the lowest branches, and can make a real mode imaginary. At ζ = 0 the longitudinal modes have their shift for that direction.", "Wavevectors q are in the reciprocal axes of the conventional cell.", "The remaining notes are on the crystal's structure and ground state.", "A real form can lie above another if it is made at high pressure or temperature. DFT can also misrank two forms, as r²SCAN puts rutile above anatase, and hcp Co above bcc.", "The gap in r²SCAN is typically 20 to 30% too narrow, by our tests."], "caution": "The crystal's structure or ground state is in some doubt; see the notes after the results.", "values": {"has_imaginary_modes": false, "highest_frequency_cm-1": 1240, "optical_frequencies_at_gamma_cm-1": [127, 127, 305, 391, 399, 454, 454, 477, 700, 722, 722, 1104, 1113, 1113, 1118], "highest_longitudinal_frequency_at_gamma_cm-1": 1240, "frequencies_at_zone_boundary_cm-1": {"q = (0, 0, 1)": [34, 34, 240, 240, 247, 259, 386, 400, 400, 455, 563, 611, 749, 749, 1118, 1118, 1142, 1230], "q = (1/2, 0, 1/2)": [42, 48, 159, 206, 238, 289, 364, 406, 433, 469, 494, 689, 715, 746, 1108, 1116, 1139, 1223], "q = (1/2, 1/2, 0)": [90, 93, 180, 222, 225, 318, 336, 376, 420, 468, 570, 641, 726, 740, 1112, 1116, 1145, 1228]}, "dispersion_cm-1": {"(ζ, 0, 0)": {"ζ = 0": [0, 0, 0, 127, 130, 305, 391, 399, 454, 477, 510, 700, 722, 742, 1104, 1113, 1118, 1240], "ζ = 1/4*": [34, 62, 87, 149, 153, 310, 381, 396, 450, 477, 506, 705, 709, 746, 1106, 1114, 1127, 1234], "ζ = 1/2": [40, 131, 159, 187, 208, 281, 373, 397, 434, 475, 518, 660, 725, 753, 1111, 1117, 1139, 1225], "ζ = 3/4*": [45, 125, 203, 217, 244, 259, 382, 397, 414, 465, 546, 619, 742, 755, 1115, 1121, 1142, 1226], "ζ = 1": [34, 34, 240, 240, 247, 259, 386, 400, 400, 455, 563, 611, 749, 749, 1118, 1118, 1142, 1230]}, "(ζ, ζ, 0)": {"ζ = 0": [0, 0, 0, 127, 130, 305, 391, 399, 454, 477, 510, 700, 722, 742, 1104, 1113, 1118, 1240], "ζ = 1/8*": [39, 49, 52, 134, 147, 308, 389, 394, 450, 474, 519, 703, 714, 742, 1105, 1113, 1123, 1238], "ζ = 1/4": [75, 80, 99, 159, 190, 310, 380, 383, 438, 470, 538, 687, 712, 742, 1107, 1114, 1133, 1233], "ζ = 3/8*": [88, 90, 153, 192, 230, 306, 359, 378, 425, 469, 558, 657, 721, 741, 1110, 1116, 1142, 1229], "ζ = 1/2": [90, 93, 180, 222, 225, 318, 336, 376, 420, 468, 570, 641, 726, 740, 1112, 1116, 1145, 1228]}, "(0, 0, ζ)": {"ζ = 0": [0, 0, 0, 127, 127, 305, 391, 426, 454, 454, 532, 704, 722, 722, 1113, 1113, 1118, 1238], "ζ = 1/4*": [27, 27, 63, 143, 143, 310, 388, 430, 448, 448, 533, 693, 726, 726, 1114, 1114, 1121, 1237], "ζ = 1/2": [36, 36, 129, 182, 182, 313, 384, 431, 431, 440, 538, 666, 736, 736, 1115, 1115, 1130, 1234], "ζ = 3/4*": [35, 35, 195, 222, 222, 295, 385, 410, 410, 451, 550, 632, 745, 745, 1117, 1117, 1139, 1231], "ζ = 1": [34, 34, 240, 240, 247, 259, 386, 400, 400, 455, 563, 611, 749, 749, 1118, 1118, 1142, 1230]}}, "density_of_states": {"bin_width_cm-1": 100, "percent_of_modes": [8, 13, 10, 11, 13, 5, 5, 11, 0, 0, 0, 17, 6]}, "mean_frequency_cm-1": 552, "mean_frequency_by_element_cm-1": {"Al": 489, "P": 670, "O": 538}, "debye_temperature_of_the_mean_frequency_K": 1059, "widest_gap_cm-1": 348, "branch_groups": [{"branches": 5, "range_cm-1": [0, 251], "kinetic_energy_percent": {"O": 73, "P": 14, "Al": 13}}, {"branches": 1, "range_cm-1": [258, 318], "kinetic_energy_percent": {"O": 81, "P": 15}}, {"branches": 4, "range_cm-1": [336, 480], "kinetic_energy_percent": {"O": 74, "Al": 21}}, {"branches": 1, "range_cm-1": [494, 570], "kinetic_energy_percent": {"O": 47, "Al": 45}}, {"branches": 3, "range_cm-1": [610, 756], "kinetic_energy_percent": {"O": 38, "Al": 31, "P": 31}}, {"branches": 3, "range_cm-1": [1104, 1145], "kinetic_energy_percent": {"O": 76, "P": 21}}, {"branches": 1, "range_cm-1": [1223, 1240], "kinetic_energy_percent": {"O": 67, "P": 32}}], "zero_point_energy_meV_per_atom": 102.6, "vibrational_free_energy_meV_per_atom": {"50 K": 102, "100 K": 101, "200 K": 94, "298 K": 81, "600 K": 13, "1000 K": -128}, "vibrational_entropy_J_per_K_mol_atoms": {"50 K": 1.4, "100 K": 4.1, "200 K": 9.9, "298 K": 15.1, "600 K": 27.8, "1000 K": 39.1}, "isochoric_heat_capacity_J_per_K_mol_atoms": {"50 K": 2.5, "100 K": 5.8, "200 K": 11.2, "298 K": 15.0, "600 K": 20.8, "1000 K": 23.2}, "isochoric_specific_heat_at_298_K_J_per_g_K": 0.737, "mean_on_site_force_constant_N_per_m": {"Al": 477, "P": 1102, "O": 415}, "rms_displacement_along_one_axis_at_298_K_Å": {"Al": 0.095, "P": 0.092, "O": 0.127}, "rms_displacement_along_one_axis_at_0_K_Å": {"Al": 0.047, "P": 0.043, "O": 0.064}, "rms_displacement_by_axis_at_298_K_Å": {"Al": {"c": 0.093, "perpendicular to c": 0.095}, "P": {"c": 0.091, "perpendicular to c": 0.092}, "O": {"c": 0.134, "perpendicular to c": 0.123}}}, "measured": ["Measured on AlPO4 (α-quartz type, P3121): Debye temperature 492.5 K (298 K, from elastic constants, ultrasonic pulse).", "Measured on AlPO4 (berlinite, P3121): heat capacity 15.5 J/(K·mol of atoms) (single crystal, 298 K).", "Measured on AlPO4 (phase not stated): heat capacity 93.2 J/(mol K) (single crystal, 298 K).", "Measured on AlPO4 (P3121): heat capacity 93.18 J/(mol K) (298.15 K, evaluated compilation).", "Measured on AlPO4 (hexagonal, P3121): standard entropy 91 J/(mol K) (298.15 K).", "Measured on AlPO4 (berlinite, P3121): standard entropy 90.8 J/(mol K) (298.15 K).", "Measured on AlPO4 (phase not stated): standard entropy 90.8 J/(mol K) (single crystal, 298 K)."], "structure": {"cell": {"a": 5.003, "c": 7.388}, "sites": [["Al", "2a", 0, 0, 0], ["P", "2c", 0, 0.5, 0.25], ["O", "8g", 0.0995, 0.2696, 0.1323]], "relaxed_in": "r²SCAN", "starting_structure": "a calculated one from the Materials Project"}, "ground_state": {"method": "r²SCAN", "program": "dft", "energy_above_hull_meV_per_atom": 7, "magnetic_order": "none"}, "notes_on_the_results": {"notes": ["The zone's boundary is listed only where a wave doubles the cell. The softest mode there has 77% of its kinetic energy on O, 12% on P and 11% on Al. O moves furthest.", "The remaining notes are on the crystal's structure and ground state.", "The crystal lies 7 meV per atom above another structure of this formula, a measured one (COD 9010367) in space group P3_121."]}, "run_times": {"this_property": ["r²SCAN single point, 100 runs: from 7 s (6 atoms, 128 k-points) to 28 s (24 atoms, 32 k-points) on 4 vCPUs (AMD EPYC), summing to 30 min.", "r²SCAN DFPT permittivity and Born charges with their ground state (6 atoms, 5×5×5 k-mesh, further k-points of its own for the field's response): 6 s on 4 vCPUs (Intel Xeon 6975P-C).", "phonopy, phonon spectrum and thermal properties from given force constants (6 atoms): 4 s on 4 vCPUs (AMD EPYC).", "phonopy, phonon density of states from given force constants (6 atoms): 3 s on 4 vCPUs (AMD EPYC).", "phonopy, phonon dispersion from given force constants (6 atoms): 2 s on 4 vCPUs (AMD EPYC).", "Together these used 2.0 vCPU-hours."]}}